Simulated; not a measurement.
{"formula": "Sr2LaZn2", "space_group": "P4/mbm", "property": "Bader charges", "method": {"name": "r²SCAN, with Bader's analysis of the density", "program": "our DFT code", "known_error": "In our tests on over 100 crystals, our DFT code's and VASP's mean charges of an element differed by 0.01 e in the median, and by about 0.3 e at most, in perchlorates, where our DFT code's match a calculation with all the electrons."}, "notes": ["A Bader charge is not an oxidation state: in a salt it's usually smaller, and in an alloy it also counts how the atoms share the space.", "Our own script averages the atoms' charges, and gives any maximum of the density on a bond between two like atoms of a non-metal or metalloid to those atoms.", "Electrons between the atoms, as in an electride, count as an atom's unless the density has a maximum there."], "values": {"mean_charges_e": {"Sr": 1.19, "La": 0.36, "Zn": -1.37}, "mean_basin_volumes_Å3": {"Sr": 24.0, "La": 41.3, "Zn": 36.7}}, "structure": {"cell": {"a": 7.827, "c": 5.311}, "sites": [["Sr", "4g", 0.1729, 0.6729, 0], ["La", "2b", 0, 0, 0.5], ["Zn", "4h", 0.3865, 0.8865, 0.5]], "relaxed_in": "r²SCAN", "starting_structure": "a calculated one from the Alexandria database"}, "ground_state": {"method": "r²SCAN", "program": "our DFT code", "energy_above_hull_meV_per_atom": 100, "magnetic_order": "none"}, "run_times": {"this_property": ["Our DFT code, r²SCAN single point with Bader charges (10 atoms, 300 k-points): 42 s on 4 vCPUs (Intel Xeon)."]}}